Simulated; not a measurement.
{"formula": "LaZnAsSe", "space_group": "R-3m", "property": "phonon spectrum", "method": {"name": "harmonic phonons by finite displacements in r²SCAN+rVV10", "program": "The DFT code for the forces and phonopy 4.13 for the interpolation, with our own scripts for the force constants and sums", "known_error": "In our tests of r²SCAN on insulators without moments, the highest optical frequency at Γ, without any longitudinal shift, was typically 1.3% from the measured one (91 crystals) and the entropy at 298 K 1.2% (62), with nine in ten within about 6 and 4%, but one soft polar mode was 30% too low."}, "notes": ["The force constants are from frozen waves at 4 distinct wavevectors, on a superlattice that is at least 8 Å across.", "The LO–TO splitting is from Born charges and ε∞ found by perturbation theory with r²SCAN.", "The optical frequencies at Γ are without the shift of the longitudinal modes.", "The sums over the modes are given whether or not the crystal survives to each temperature, and leave out anharmonicity and thermal expansion.", "An instability between the calculated wavevectors could be missed, as could a weak one to a uniform strain.", "The Debye temperature is that of a Debye spectrum with the same mean frequency, and can lie far from the usual one, which rests on the sound waves.", "The dispersion's lines are in the reciprocal axes of the conventional cell, and run from Γ up to the wave that doubles the primitive cell. A point with * is interpolated, which is least sure for the lowest branches, and can make a real mode imaginary. At ζ = 0 the longitudinal modes have their shift for that direction. On a superlattice under 10 Å across, a low mode with * can be off by half or more, as one was in our test of HfVGe.", "Wavevectors q are in the reciprocal axes of the conventional cell."], "caution": "Some of these results are doubtful; see the notes after them.", "values": {"has_imaginary_modes": false, "highest_frequency_cm-1": 219, "optical_frequencies_at_gamma_cm-1": [30, 30, 68, 68, 68, 72, 72, 103, 119, 159, 159, 161, 162, 162, 163, 163, 172, 172, 177, 199, 202], "highest_longitudinal_frequency_at_gamma_cm-1": 219, "frequencies_at_zone_boundary_cm-1": {"q = (0, 0, 3/2)": [13, 13, 23, 27, 27, 59, 69, 69, 72, 72, 108, 119, 160, 160, 160, 160, 164, 164, 172, 172, 174, 189, 198, 212], "q = (1/2, 0, 1/2)": [44, 55, 61, 63, 72, 83, 86, 91, 98, 103, 123, 131, 159, 160, 162, 170, 170, 172, 174, 180, 183, 185, 186, 197], "q = (0, 1/2, 1)": [49, 51, 60, 64, 71, 79, 91, 93, 94, 104, 123, 131, 159, 160, 162, 170, 172, 172, 173, 180, 181, 183, 193, 194]}, "dispersion_cm-1": {"(ζ, 0, 0)": {"ζ = 0": [0, 0, 0, 30, 30, 68, 68, 69, 73, 73, 103, 119, 159, 161, 162, 162, 163, 163, 172, 172, 177, 199, 202, 219], "ζ = 3/8*": [45, 56, 59, 61, 69, 79, 88, 89, 98, 104, 120, 125, 158, 160, 162, 165, 170, 170, 171, 174, 180, 184, 199, 201], "ζ = 3/4*": [41, 50, 54, 55, 66, 77, 79, 80, 94, 99, 108, 113, 157, 160, 162, 164, 164, 169, 171, 174, 180, 185, 205, 209], "ζ = 9/8*": [26, 30, 39, 44, 53, 64, 67, 74, 78, 82, 106, 112, 158, 158, 161, 164, 165, 170, 172, 172, 181, 190, 203, 214], "ζ = 3/2": [49, 51, 60, 64, 71, 79, 91, 93, 94, 104, 123, 131, 159, 160, 162, 170, 172, 172, 173, 180, 181, 183, 193, 194]}, "(ζ, ζ, 0)": {"ζ = 0": [0, 0, 0, 30, 30, 68, 68, 69, 73, 73, 103, 119, 159, 161, 162, 162, 163, 163, 172, 172, 177, 199, 202, 219], "ζ = 1/6*": [44, 52, 61, 67, 71, 72, 85, 88, 92, 101, 107, 112, 157, 161, 163, 166, 167, 169, 171, 176, 179, 186, 200, 206], "ζ = 1/4*": [43, 44, 70, 76, 83, 87, 91, 95, 102, 106, 116, 117, 161, 164, 165, 169, 171, 173, 174, 178, 178, 182, 189, 189], "ζ = 1/3*": [37, 39, 74, 74, 90, 91, 99, 99, 101, 116, 117, 119, 164, 164, 164, 168, 173, 175, 175, 178, 179, 179, 182, 182], "ζ = 1/2": [49, 51, 60, 64, 71, 79, 91, 93, 94, 104, 123, 131, 159, 160, 162, 170, 172, 172, 173, 180, 181, 183, 193, 194]}, "(0, 0, ζ)": {"ζ = 0": [0, 0, 0, 30, 30, 68, 68, 68, 73, 73, 103, 119, 159, 159, 162, 162, 163, 163, 172, 172, 177, 186, 199, 212], "ζ = 3/8*": [5, 5, 8, 30, 30, 67, 68, 68, 72, 72, 104, 119, 159, 159, 162, 162, 163, 163, 172, 172, 176, 187, 199, 212], "ζ = 3/4*": [9, 9, 15, 29, 29, 63, 68, 68, 72, 72, 105, 119, 160, 160, 161, 161, 163, 163, 172, 172, 175, 188, 199, 212], "ζ = 9/8*": [12, 12, 21, 28, 28, 60, 69, 69, 72, 72, 107, 119, 160, 160, 161, 161, 163, 163, 172, 172, 174, 189, 198, 212], "ζ = 3/2": [13, 13, 23, 27, 27, 59, 69, 69, 72, 72, 108, 119, 160, 160, 160, 160, 164, 164, 172, 172, 174, 189, 198, 212]}}, "density_of_states": {"bin_width_cm-1": 20, "percent_of_modes": [0, 2, 9, 13, 13, 10, 3, 4, 31, 11, 4]}, "mean_frequency_cm-1": 127, "mean_frequency_by_element_cm-1": {"La": 109, "Zn": 121, "As": 148, "Se": 132}, "debye_temperature_of_the_mean_frequency_K": 245, "widest_gap_cm-1": 25, "branch_groups": [{"branches": 12, "range_cm-1": [0, 131], "kinetic_energy_percent": {"Zn": 34, "La": 30, "Se": 20, "As": 16}}, {"branches": 12, "range_cm-1": [156, 219], "kinetic_energy_percent": {"As": 34, "Se": 30, "La": 20, "Zn": 16}}], "zero_point_energy_meV_per_atom": 23.7, "vibrational_free_energy_meV_per_atom": {"50 K": 23, "100 K": 17, "200 K": -8, "298 K": -44, "600 K": -199, "1000 K": -465}, "vibrational_entropy_J_per_K_mol_atoms": {"50 K": 5.9, "100 K": 16.0, "200 K": 30.7, "298 K": 40.1, "600 K": 57.2, "1000 K": 69.9}, "isochoric_heat_capacity_J_per_K_mol_atoms": {"50 K": 10.3, "100 K": 18.6, "200 K": 23.0, "298 K": 24.1, "600 K": 24.7, "1000 K": 24.9}, "isochoric_specific_heat_at_298_K_J_per_g_K": 0.269, "mean_on_site_force_constant_N_per_m": {"La": 125, "Zn": 64, "As": 105, "Se": 93}, "rms_displacement_along_one_axis_at_298_K_Å": {"La": 0.107, "Zn": 0.113, "As": 0.094, "Se": 0.111}, "rms_displacement_along_one_axis_at_0_K_Å": {"La": 0.039, "Zn": 0.05, "As": 0.042, "Se": 0.046}, "rms_displacement_by_axis_at_298_K_Å": {"La": {"c": 0.134, "perpendicular to c": 0.092}, "Zn": {"c": 0.114, "perpendicular to c": 0.112}, "As": {"c": 0.099, "perpendicular to c": 0.091}, "Se": {"c": 0.114, "perpendicular to c": 0.11}}}, "structure": {"cell": {"a": 4.312, "c": 39.488}, "sites": [["La", "6c", 0, 0, 0.093], ["Zn", "6c", 0, 0, 0.3096], ["As", "6c", 0, 0, 0.3745], ["Se", "6c", 0, 0, 0.2048]], "relaxed_in": "r²SCAN+rVV10", "starting_structure": "a calculated one from the Alexandria database"}, "ground_state": {"method": "r²SCAN+rVV10", "program": "dft", "energy_above_hull_meV_per_atom": 128, "magnetic_order": "none"}, "notes_on_the_results": {"notes": ["The zone's boundary is listed only where a wave doubles the cell. The softest mode there has 38% of its kinetic energy on La, 22% on As, 20% on Se and 20% on Zn, and moves the atoms mostly perpendicular to c.", "The displacements are rough, since they rest on long waves that slide layers, chains or molecules past one another.", "The remaining notes are on the crystal's structure and ground state.", "In r²SCAN+rVV10, a gap as narrow as this crystal's is often half the real one, or less."]}, "run_times": {"this_property": ["r²SCAN+rVV10 single point (8 atoms, 392 k-points): 41 s on 4 vCPUs (Intel Xeon).", "r²SCAN+rVV10 single point, 28 runs: from 19 s (8 atoms, 392 k-points) to 87 s (16 atoms, 196 k-points) on 16 vCPUs, summing to 22 min.", "r²SCAN DFPT permittivity and Born charges with their ground state (8 atoms, 196 k-points, further k-points of its own for the field's response): 71 s on 16 vCPUs (Intel Xeon).", "phonopy, phonon spectrum and thermal properties from given force constants (8 atoms): 2 s on 4 vCPUs (AMD EPYC).", "phonopy, phonon density of states from given force constants (8 atoms): 2 s on 4 vCPUs (AMD EPYC).", "phonopy, phonon dispersion from given force constants (8 atoms): 1 s on 4 vCPUs (AMD EPYC).", "Together these used 6.3 vCPU-hours."]}}